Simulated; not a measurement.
{"formula": "YNiP2", "space_group": "I-4m2", "property": "optical response and colour of a metal", "method": {"name": "r²SCAN", "program": "dft", "known_error": "In our tests on 21 metals, its reflectance near 633 nm missed the measured one by 4 percentage points in the median, but by 19 to 28 in copper, TiN and AuAl₂, and in an earlier test by 38 in VN."}, "notes": ["The spectrum is that of independent particles, without local fields or spin–orbit coupling. The free electrons' damping isn't calculated, but taken as 0.1 eV. The transitions between bands are smeared by 0.1 eV, and their lifetimes, which would smooth peaks and dips, are left out.", "A reflectance is a flat surface's at normal incidence, and the colour is that of its mirror reflection in daylight. They and ε are means over polarisations. The film is free-standing and has that mean ε, and the sunlight is AM1.5G. The sphere is far smaller than the wavelength, and a value for a range is a mean over photon energy. The dip is the lowest clear local minimum from 390 to 750 nm, and its place is only rough.", "The lowest plasmon is taken as the first energy at which ε₁ rises through zero with an ε₂ under 2, or under 5 if that zero is sharp. The strongest peak of energy loss can lie far higher. Over 8 eV ε₁ often grazes zero, so the plasmon can be many eV wide, and another zero could have counted. Its energy hasn't been tested against measurement."], "values": {"unscreened_plasma_energy_of_free_electrons_eV": 4.48, "least_unscreened_plasma_energy_over_polarisations_eV": 4.43, "polarisation_of_plasmon_and_onset": "none, as they are those of the mean ε", "lowest_plasmon_eV": 18.14, "interband_onset_eV": null, "reflectance_percent": {"450 nm": 41, "550 nm": 45, "633 nm": 43, "650 nm": 43}, "permittivity_at_633_nm": {"ε1": 6.5, "ε2": 16}, "dip_in_reflectance": {"wavelength_nm": 720, "reflectance_percent": 41}, "interband_ε2": {"0.5 eV": 6.6, "0.75 eV": 26, "1 eV": 23, "1.25 eV": 12, "1.5 eV": 12, "2 eV": 16, "3 eV": 11, "5 eV": 8.5}, "colour_CIELAB": {"L*": 72, "a*": -1, "b*": 4, "C*": 4}, "sunlight_absorbed_by_an_opaque_piece_percent": 51, "daylight_through_a_10_nm_film_percent": 29, "width_of_hyperbolic_range_eV": 0.0, "absorption_of_a_small_sphere_in_water_um2_per_um3": {"400 to 700 nm": 15, "700 to 1350 nm": 8.8}, "mean_interband_ε2_from_800_to_2500_nm": 18}, "structure": {"cell": {"a": 3.81, "c": 9.13}, "sites": [["Y", "2a", 0, 0, 0], ["Ni", "2c", 0, 0.5, 0.25], ["P", "4e", 0, 0, 0.3745]], "relaxed_in": "r²SCAN", "starting_structure": "a calculated one from the Alexandria database"}, "ground_state": {"method": "r²SCAN", "program": "dft", "energy_above_hull_meV_per_atom": 34, "magnetic_order": "none"}, "notes_on_the_results": {"notes": ["The free electrons' plasma energy is 4.48 eV (4.4 across c and 4.6 along c). The mean ε₁ first rises through zero at 1.34 eV, but with an ε₂ of 12 that is too damped to count as a plasmon. The lowest zero that is sharp, or has little loss, is the plasmon at 18.14 eV.", "Up to 8 eV, the mean ε₂ of the transitions between bands has local peaks of 32 at 0.8 eV, 17 at 2.1 eV and 9.7 at 5.9 eV. It is already over 1 at 0.3 eV, the lowest energy that is looked at, so no onset is given. A clear window, in which it stays under 1 just above the plasmon, is looked for only where the plasmon lies under 5 eV.", "At 633 nm, by axis, ε is 4.4 + 11i across c and 11 + 25i along c. Depending on the polarisation, it reflects 38% across c and 53% along c, a contrast of 15 points.", "Between 0.5 and 5 eV, a small sphere of it in water absorbs with its most prominent peak at 1.49 eV, where its cross-section for each volume is 12 μm² per μm³ and ε is −1.4 + 9.4i for the polarisation that absorbs most. By 5 eV that cross-section has risen further, to 41. The sphere's plasmon needs ε₁ near −3.5 and a small ε₂.", "From 2.24 eV to 3.75 eV, ε₁ is negative for one polarisation and positive for another, and that is the widest of several such stretches. But to count as hyperbolic it has to be larger in size than ε₂ in both, and no such range is 0.05 eV wide. Within that stretch it comes nearest at 3.36 eV, where ε is 3.4 + 11i across c and −2.2 + 11i along c."]}, "run_times": {"this_property": ["r²SCAN single point with independent-particle optics (4 atoms, 864 k-points, 31 empty bands): 3.5 min on 4 vCPUs (AMD EPYC)."]}}